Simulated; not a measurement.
{"formula": "MgMnSiO5", "space_group": "P-1", "property": "altermagnetism and spin splitting", "method": {"name": "r²SCAN+U (U = 1.7 eV on Mn)", "program": "dft", "known_error": "Its classing of a given order agreed with a second analysis for all 137 antiferromagnets in our tests, so it is as sure as the calculated order and structure."}, "notes": ["These values belong to the calculated collinear order, which may well not be the real one, and another order would have others.", "In the calculated order, spins are opposed in all of the Mn1–Mn2 pairs at 3.38 Å. An element's sites are numbered as they come in the structure. The real crystal's pattern can be another.", "The remaining notes are on the crystal's structure and ground state.", "In our tests on oxides, the gap in r²SCAN with a U missed measured ones by 0.5 eV on average, and was about as often too wide as too narrow.", "r²SCAN+U can choose the wrong magnetic order, or give one to a crystal that really has none."], "structure": {"cell": {"a": 5.048, "b": 5.312, "c": 6.763, "alpha": 105.61, "beta": 101.21, "gamma": 108.28}, "sites": [["Mg", "2i", 0.3508, 0.7117, 0.2702], ["Mn", "1a", 0, 0, 0], ["Mn", "1b", 0, 0, 0.5], ["Si", "2i", 0.3086, 0.6789, 0.757], ["O", "2i", 0.025, 0.6493, 0.8448], ["O", "2i", 0.1036, 0.9348, 0.2507], ["O", "2i", 0.2979, 0.3715, 0.6154], ["O", "2i", 0.3019, 0.8677, 0.5982], ["O", "2i", 0.4007, 0.2081, 0.0375]], "relaxed_in": "r²SCAN+U (U = 1.7 eV on Mn)", "starting_structure": "a calculated one from the Alexandria database"}, "values": {"is_altermagnet": false, "largest_spin_moment_within_a_sphere_μB": 2.51}, "ground_state": {"method": "r²SCAN+U", "program": "dft", "energy_above_hull_meV_per_atom": 62, "magnetic_order": "antiferromagnetic"}, "notes_on_the_results": {"notes": ["It isn't an altermagnet, since a translation takes one spin's atoms to the other's, which makes the two spins' bands the same at every k-point. None of the orders that were searched is one."]}}